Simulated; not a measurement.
{"formula": "Mg6ZnGa5", "space_group": "Cmmm", "property": "orbital make-up of the electronic states", "method": {"name": "r²SCAN, with Löwdin's projections of the states", "program": "our DFT code", "known_error": "In our tests on 61 crystals, our DFT code and VASP agreed within 0.05 eV on a centre and 1 point on a share nine times in ten, but another choice of orbitals often changes a share by 10 to 60% of itself, and typically moves a centre by 0.1 eV, or by 0.3 for an early metal's d and 0.7 for a metal's p."}, "notes": ["Our DFT code projects the states on free atoms' orbitals, made orthogonal by Löwdin's method, and our own script averages over energy, so counts and shares are approximate.", "A shell's centre is the mean energy of the middle 80% of its filled states, over all its element's atoms, and its marks are the means around their 10% and 90% points. Its count includes its share of the bonds, so a formally empty shell has one too.", "In our tests against measurement (in arXiv:1505.05245 and arXiv:2007.11150), r²SCAN put the d states of Zn and Cd 1.6 to 3.2 eV too high.", "Energies are from the Fermi level, and states are counted down to −17 eV. A shell may have gaps between its marks, so its centre is a mean and needn't be a level. Weight in a distant band can pull a mark far out, and the centre too.", "Densities of states are of both spins, and are converged to about 5%, except beside narrow peaks and in dips. Those at the Fermi level are averaged over about 0.1 eV, so beside a steep edge they take in its tail.", "The rest of the states lies in shells that aren't named, such as most elements' outer s, or in no orbital, as between the atoms. Most metals' empty p shells aren't projected on, so their neighbours' counts and shares take in part of that weight."], "values": {"filled_shells": {"Zn 3d": {"electrons_per_atom": 10.0, "centre_eV": -7.63, "lower_mark_eV": -7.8, "upper_mark_eV": -7.5}, "Ga 4s": {"electrons_per_atom": 1.5, "centre_eV": -6.08, "lower_mark_eV": -9.1, "upper_mark_eV": -1.7}, "Ga 4p": {"electrons_per_atom": 2.9, "centre_eV": -3.05, "lower_mark_eV": -7.1, "upper_mark_eV": -0.6}}, "states_at_the_fermi_level_per_eV_per_atom": 0.33, "mean_states_per_eV_per_atom_in_ranges_from_the_fermi_level": {"−1.5 to 0 eV": 0.33, "−0.3 to 0 eV": 0.31, "0 to 0.3 eV": 0.35, "0 to 1.5 eV": 0.33}, "shares_at_the_fermi_level_percent": {"Ga 4p": 55, "Ga 4s": 11, "the rest": 34}, "states_at_the_fermi_level_per_eV_per_atom_of_its_element": {"Zn 3d": 0.009, "Ga 4s": 0.085, "Ga 4p": 0.44}}, "structure": {"cell": {"a": 4.237, "b": 12.734, "c": 8.109}, "sites": [["Mg", "4k", 0, 0, 0.2529], ["Mg", "8n", 0, 0.3334, 0.2439], ["Zn", "2b", 0.5, 0, 0], ["Ga", "2c", 0.5, 0, 0.5], ["Ga", "4i", 0, 0.16, 0], ["Ga", "4j", 0, 0.1705, 0.5]], "relaxed_in": "r²SCAN", "starting_structure": "a calculated one from the Alexandria database"}, "ground_state": {"method": "r²SCAN", "program": "our DFT code", "energy_above_hull_meV_per_atom": 55, "magnetic_order": "none"}, "notes_on_the_results": {"notes": ["Within 1.5 eV of the Fermi level the density of states, per eV and atom and averaged over about 0.1 eV, is highest (0.36) at −1.25 eV. Within 1.5 eV of the Fermi level it is lowest (0.30) at −0.15 eV."]}, "run_times": {"this_property": ["Our DFT code, r²SCAN single point with density of states (12 atoms, 405 k-points, 2,048-point k-mesh for the density of states): 37 s on 16 vCPUs (AMD EPYC)."]}}